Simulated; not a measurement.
{"property": "capture of carriers at a defect's level", "host": "tetragonal SrTiO₃", "formula": "SrTiO3", "space_group": "I4/mcm", "defect": "Cu on a site of Ti", "symbol": "Cu_Ti", "level": "(+2/+1)", "series": ["Capture at the levels of Cu_Ti in tetragonal SrTiO₃", "Capture at the (+2/+1) level of Cu_Ti in tetragonal SrTiO₃, alone and with a neighbouring defect", "Capture at the (+2/+1) level of defects on a site of Ti in tetragonal SrTiO₃", "Capture at the (+2/+1) level of Cu on a cation's site, in several hosts"], "method": "Every value is calculated by DFT, and not measured, in our plane-wave PAW DFT code. Each is under its method's name: the screened hybrid HSE06; DD-r²SCAN, which is r²SCAN with a share of 1/ε∞ = 0.177 of unscreened exact exchange; the middle-range hybrid HISS; or plain r²SCAN, whose gap is too narrow. The cell has 130 sites, on r²SCAN's lattice, with one mean-value k-point and smooth cutoffs centred on 510 eV (HSE06 and HISS) and 540 eV (DD-r²SCAN and r²SCAN). Each charge's start came from a search of many sites, shapes and spins in r²SCAN and HSE06. HSE06 relaxed those starts. To find two states that a downhill path joins, one charge's structure is then given the other charge and relaxed. Each method relaxed both states at those spins, and followed each along the line through the minima, with closed shells kept unpolarised. Lower electronic states were searched for at both minima's structures, and not at the other points. The points take a looser SCF tolerance than the default, which moved a test's energy by under 0.2 meV. Where the carrier leaves its orbital on the defect, the difference of the two curves is extended as a straight line. Levels have Kumagai and Oba's correction (Phys. Rev. B 89, 195205), and count from that method's own band edges. The ions beyond the cell are added, as a second vibration that a point charge displaces, to the relaxation energies, Huang–Rhys factors, light, barriers and cross-sections. Cross-sections follow Alkauskas, Yan and Van de Walle (Phys. Rev. B 90, 075202), on each method's anharmonic curves. All take HSE06's electron–phonon coupling with the bands within 26 meV of the edge, uncorrected for the cell's charge, and a point charge's Sommerfeld factor at HSE06's harmonic mean mass. That analysis is by our own code. There is no spin–orbit coupling, dispersion term, vibrational entropy or narrowing of the gap by vibrations.", "lab_check": {"result": "This kind missed most of the marks that were set before it was compared with measurements. Only its levels passed. The figures are HSE06's, mostly for Si, Ge and GaN, and no gate oxide or silicon nitride was checked.", "levels": "Passed in HSE06 and DD-r²SCAN, and missed in the other two. 55 of 57 were found, and missed by 0.13 eV on average (10% of the gap), and by up to 0.67. DD-r²SCAN's missed by 0.13, HISS's by 0.18 and r²SCAN's by 0.28. Differences within a host missed by 0.14 eV, which is 90% of their mean size, though those over 0.2 eV had the right sign in 93% of pairs. The only three in oxides (Ga₂O₃ and ZnO) were all about 0.4 eV too shallow (34 to 71% of their depth). HSE06's gaps of GaN and AlN are 8% too narrow, and the other hybrids' 5 to 16% too wide. Oxides' gaps may be further off.", "relaxation_energies": "Missed. 20 were too large by 0.17 eV on average (53% of the measured mean), as an offset and not a factor, and the other hybrids' were larger still. In GaN about 0.07 eV of that comes from how the measured ones are defined. Changes within a host were good to 28%, and those over 0.1 eV had the right sign in 96% of pairs. Ten phonon energies were 37% too low, largely as they leave out the ions beyond the cell.", "light": "Missed. All 16 energies were too low, by 0.45 eV on average (17%; DD-r²SCAN's missed by 12% and HISS's by 11%) and by up to 1.3 in ZnO, though changes over 0.2 eV within a host all had the right sign. Ten widths in GaN were within 11% on average, but their order was unreliable.", "cross_sections": "Missed badly. 30 of 44 got a value. The 16 that release under three times their relaxation energy were off by a median factor of 10, and by up to 10⁵. The other 14 were off by a median factor of about 6,000, and by up to 10¹⁰ or more, nearly all too low, as were all 7 at attractive centres.", "barriers": "Missed. The cross-sections' own had a value for only 11, which missed by 0.02 eV on average, or as much as their size. Of the 16 classical barriers on the curves, 8 were under 0.1 eV, and the rest were 0.12 to 2.3 eV. So a high barrier or a small cross-section here doesn't show that the real capture is slow."}, "known_error": "A random sample, of 69 levels of 25 defects, was repeated in HSE06 in a cell about twice as large, at one k-point. In gaps over 2 eV the levels moved by 0.3% of the gap on average, the relaxation energies by 1.5% of their mean and the barriers by 5% of theirs. In narrower gaps those were 1.3%, 7% and 27%, the last mostly in a few cases. Cross-sections typically moved under twofold, but at worst by over 10⁵ (in Ge). By the later, fuller set of those repeats, about one in nine distances between the minima, and one in seven Huang–Rhys factors, moved by 10% or more. Searching 26 crossings in all coordinates changed their barriers by about 20% of their mean, and lowered 5 by over 0.1 eV. In a small cell, VASP's HSE06 repeated 172 sums of the two relaxation energies to 0.3% of their mean in the wider gaps, and to 0.5% in the narrower. In one more it ended in another electronic state, and was 55% higher. A barrier that rests on an extended curve is rough. Searching 47 defects again, with three times the random moves, found a state that was over 0.1 eV lower at 5 of their 154 stable charges (3%), all in oxides.", "definitions": "Q is the mass-weighted distance along the straight line from the higher charge's minimum (x = 0) to the lower's (x = 1). A charge's relaxation energy is its energy at the other's structure above its own minimum. Its phonon energy is from the cell's curvature along Q about that minimum, and its Huang–Rhys factor counts the phonons in its relaxation. A barrier on the curves is the least classical energy at which the two states meet, with the carrier at its band's edge. Tunnelling or a crossing off the line can make a real activation energy far lower, and a repulsive centre's field adds to it. Marcus's is (released − λ)²/4λ, for the mean relaxation energy λ, where the two are within twofold. A capture is inverted if it releases more than the final charge's relaxation energy. Light's energies are vertical ones, between the level and that band's edge. They're given where they lie in the gap and both charges keep the carrier on the defect, and don't show that it glows. A width is at half height, for a Gaussian. It takes one vibration along the line for all those in the cell, and so is narrower than they would give wherever soft and stiff ones both take part. A cross-section is for direct capture by many phonons alone, into one final structure, and is the coefficient over √(3kT/m), with the density-of-states mass. It leaves out capture through excited or hydrogen-like states, other vibrations, Auger capture and light, so a real one can be far larger. The carrier is taken to be in its band, though many oxides trap holes by themselves. A host's atom between the sites, with an empty site beside it, has sometimes just swung aside by about 1 Å, with its bonds whole. A small v is a vacancy.", "notes_with_values_in_HSE06_unless_they_name_another_method": ["This host has a very soft polar vibration, so its values depend more than most on the cell and the lattice.", "Some of these results are doubtful; see the notes after them."], "band_gap_eV": {"HSE06": 3.35, "DD-r²SCAN": 3.75, "HISS": 4.06, "r²SCAN": 2.3}, "level_above_valence_band_eV": {"HSE06": 0.44, "DD-r²SCAN": 0.65, "HISS": 0.8, "r²SCAN": 0.08}, "distance_between_the_minima_u½Å": {"HSE06": 3.04, "DD-r²SCAN": 3.28, "HISS": 4.43, "r²SCAN": 2.49}, "longest_move_of_an_atom_Å": {"HSE06": 0.27, "DD-r²SCAN": 0.25, "HISS": 0.31, "r²SCAN": 0.12}, "part_of_each_relaxation_energy_from_ions_beyond_the_cell_eV": 0.31, "states": [{"charge": 2, "net_spin_μB": 1, "structure_in_HSE06": "One O lies between the sites, with 1 O at 1.46 Å, 1 Ti at 1.95 Å and 2 Sr at 2.40 to 2.43 Å. One Cu lies on a 6-fold site of Ti, with 5 O at 1.83 to 2.25 Å. A 6-fold site of O is empty, 1.21 Å from the O and 1.95 Å from the Cu. Those two atoms are 2.88 Å apart.", "relaxation_is_a_rough_one_from_an_extended_curve_in": "HSE06, DD-r²SCAN and r²SCAN", "relaxation_energy_eV": {"HSE06": 1.08, "DD-r²SCAN": 1.1, "HISS": 1.07, "r²SCAN": 0.73}, "phonon_energy_meV": {"HSE06": 31, "DD-r²SCAN": 29, "HISS": 27, "r²SCAN": 27}, "Huang_Rhys_factor": {"HSE06": 28.0, "DD-r²SCAN": 30.0, "HISS": 32.0, "r²SCAN": 19.0}}, {"charge": 1, "net_spin_μB": 0, "structure_in_HSE06": "One O lies between the sites, with 1 O at 1.45 Å, 1 Ti at 1.94 Å and 2 Sr at 2.40 to 2.42 Å. One Cu lies on a 6-fold site of Ti, with 5 O at 1.85 to 2.19 Å. A 6-fold site of O is empty, 1.23 Å from the O and 1.91 Å from the Cu. Those two atoms are 2.84 Å apart.", "relaxation_energy_eV": {"HSE06": 1.57, "DD-r²SCAN": 1.52, "HISS": 1.69, "r²SCAN": 0.92}, "phonon_energy_meV": {"HSE06": 34, "DD-r²SCAN": 33, "HISS": 28, "r²SCAN": 31}, "Huang_Rhys_factor": {"HSE06": 41.0, "DD-r²SCAN": 41.0, "HISS": 53.0, "r²SCAN": 23.0}}], "electron_capture": {"reaction": "Cu_Ti(+2) + e⁻ → Cu_Ti(+1)", "centre": "attractive", "energy_released_eV": {"HSE06": 2.91, "DD-r²SCAN": 3.1, "HISS": 3.26, "r²SCAN": 2.23}, "barrier_rests_on_an_extended_curve_in": "HSE06", "Marcus's_barrier_eV": {"HSE06": 0.47, "DD-r²SCAN": 0.61, "HISS": 0.64, "r²SCAN": 0.6}, "emitted_light_eV": {"HSE06": 1.34, "DD-r²SCAN": 1.58, "HISS": 1.58, "r²SCAN": 1.3}, "its_width_at_0_K_eV": {"HSE06": 0.65, "DD-r²SCAN": 0.6, "HISS": 0.56, "r²SCAN": 0.51}, "doubts_on_the_cross_section": "An attractive centre often captures much faster through its hydrogen-like states.", "direct_multiphonon_cross_section_at_300_K_cm²": {"HSE06": 2.9e-18, "DD-r²SCAN": 9e-20, "HISS": 2.6e-20}, "its_range_among_the_hybrids_in_decades": 2.0, "in_HSE06": {"coupling_eV_per_u½Å": 0.038, "coupling_taken_at": "Cu_Ti(+2)", "Sommerfeld_factor_at_300_K": 1.4, "coefficient_at_300_K_cm³_per_s": 3.3e-11, "cross_section_cm²": {"150 K": 7.1e-19, "450 K": 9.7e-18}, "its_activation_energy_near_300_K_eV": 0.07}}, "hole_capture": {"reaction": "Cu_Ti(+1) + h⁺ → Cu_Ti(+2)", "centre": "repulsive", "energy_released_eV": {"HSE06": 0.44, "DD-r²SCAN": 0.65, "HISS": 0.8, "r²SCAN": 0.08}, "barrier_rests_on_an_extended_curve_in": "DD-r²SCAN, HISS and r²SCAN", "barrier_on_the_curves_eV": {"DD-r²SCAN": 0.06}, "Marcus's_barrier_eV": {"HSE06": 0.15, "DD-r²SCAN": 0.08, "HISS": 0.06, "r²SCAN": 0.17}, "absorbed_light_that_frees_the_carrier_eV": {"HSE06": 2.02, "DD-r²SCAN": 2.17, "HISS": 2.48, "r²SCAN": 1.0}, "doubts_on_the_cross_section": "The coupling along the line is very weak, as it is where symmetry forbids it, so other vibrations, or a band just past the edge, may carry the capture.", "direct_multiphonon_cross_section_at_300_K_cm²": {"HSE06": 3.2e-18, "DD-r²SCAN": 4.5e-17, "HISS": 1.1e-17}, "its_range_among_the_hybrids_in_decades": 1.1, "in_HSE06": {"coupling_eV_per_u½Å": 0.0034, "coupling_taken_at": "Cu_Ti(+2)", "Sommerfeld_factor_at_300_K": 0.77, "coefficient_at_300_K_cm³_per_s": 2.1e-11, "cross_section_cm²": {"150 K": 7.9e-19, "450 K": 7.1e-18}, "its_activation_energy_near_300_K_eV": 0.05}}, "agreement_between_methods": {"the_level_lies": {"in the gap's lower half": "HSE06, DD-r²SCAN, HISS and r²SCAN"}, "the_lower_barrier_on_the_curves_is": {"the hole's": "HSE06, DD-r²SCAN, HISS and r²SCAN"}, "the_electron's_capture_is": {"inverted": "HSE06, DD-r²SCAN, HISS and r²SCAN"}, "the_hole's_capture_is": {"not inverted": "HSE06, DD-r²SCAN, HISS and r²SCAN"}, "range_of_λ_among_the_hybrids_as_percent_of_its_mean": 5}, "atoms_in_HSE06": {"orbital_that_takes_the_carrier": "By Löwdin's projections at x = 0.5 and one k-point, which can make like atoms differ, it has 43% on O7 (mostly p) and 27% on O12 (mostly p), and 8% on the half of the atoms that is furthest from the defect.", "bonds_and_near_distances_that_change_most_Å_from_+2_to_+1": ["O7–O12 2.31 → 2.70", "Sr4–O7 3.147 → 2.884", "Sr3–O7 3.115 → 2.876", "Ti2–O13 1.907 → 2.094", "O12–Ti3 2.032 → 1.874", "Ti2–O7 1.916 → 1.762", "Sr5–O11 2.991 → 2.837"], "columns": "atom | place at x = 0, in Å from the defect's middle | move to x = 1, in Å | moments at x = 0 and 1, in μB | Bader charges likewise", "about_those_places": "The cell is periodic, and some of these atoms lie nearer to each other, or to the defect's middle, by their images in the next cell than by these places."}, "curves_in_HSE06": {"columns": "x | Q in u½Å | the cell's energy in eV above its own minimum, of Cu_Ti(+2) | of Cu_Ti(+1). Brackets mark a point that the curve leaves out, as one charge's electrons are changing their state there or before it, and a dash one that wasn't obtained.", "points": ["-1.35 | -4.08 | 2.038 | –", "-1.03 | -3.14 | 1.433 | (4.674)", "-0.71 | -2.16 | 0.629 | (3.508)", "-0.38 | -1.16 | 0.168 | 2.398", "0.00 | 0.00 | 0.000 | 1.261", "0.25 | 0.76 | 0.062 | 0.708", "0.50 | 1.52 | 0.229 | 0.315", "0.75 | 2.28 | 0.459 | 0.079", "1.00 | 3.04 | (0.454) | 0.000", "1.33 | 4.05 | (0.596) | 0.142", "1.68 | 5.11 | (1.047) | 0.603", "2.04 | 6.19 | (1.830) | 1.404", "2.41 | 7.30 | (3.006) | 2.606"]}, "host_crystal": {"primitive_cell_Å": ["-5.5178 0.0000 0.0000", "0.0000 -5.5178 0.0000", "2.7589 2.7589 3.9129"], "supercell_matrix": [[-2, 1, 0], [-1, -1, 1], [2, 1, 3]], "nearest_image_Å": 12.3, "means_over_directions_in_r²SCAN": {"optical_permittivity": 5.65, "static_permittivity": 335.0, "mean_longitudinal_optical_phonon_meV": 91}, "masses_of_one_band_and_valley_in_HSE06": {"electron": {"density_of_states": 1.0, "harmonic_mean": 0.59}, "hole": {"density_of_states": 3.2, "harmonic_mean": 1.2}}}, "notes_on_the_results": {"notes_with_values_in_HSE06_unless_they_name_another_method": ["At the other charge's structure Cu_Ti(+1) has a lower electronic state than the one whose values are given: by 0.08 eV in HSE06 (net spin 2 μB), 0.14 eV in DD-r²SCAN (net spin 2 μB) and 0.15 eV in HISS (net spin 2 μB).", "When the lowest Cu_Ti(+1) was given a hole, it relaxed to a state 0.26 eV above the lowest Cu_Ti(+2).", "In HISS the carrier changes its orbital on the defect between the minima. The curves keep to one orbital, so barriers beyond that change are less sure.", "In r²SCAN an atom ended over 0.25 Å from its start, so the values are for another structure than HSE06's.", "With no defect, this host traps two holes in HSE06 as an O–O bond, and this level is little deeper than that, if at all. ", "In the search for starts, HSE06's perfect cell of this host gained energy by distorting, and a defect's two charges may take unequal parts of that gain."]}, "run_times": ["HSE06 relaxation and search for lower electronic states in our DFT code, 4 runs (130 atoms): 34 to 70 s each on one H100.", "HSE06 in our DFT code: both charges' relaxations, the points of both curves, and the searches for lower electronic states (130 atoms): 345 s on one H100.", "HSE06 relaxation of the perfect supercell, and band edges in the primitive cell, in our DFT code (130 atoms): 22 s on one H100.", "HSE06 electron–phonon couplings with the band edges in our DFT code (130 atoms): 82 s on one H100.", "DD-r²SCAN in our DFT code: both charges' relaxations, the points of both curves, and the searches for lower electronic states (130 atoms): 337 s on one H100.", "DD-r²SCAN relaxation of the perfect supercell, and band edges in the primitive cell, in our DFT code (130 atoms): 32 s on one H100.", "HISS in our DFT code: both charges' relaxations, the points of both curves, and the searches for lower electronic states (130 atoms): 504 s on one H100.", "HISS relaxation of the perfect supercell, and band edges in the primitive cell, in our DFT code (130 atoms): 38 s on one H100.", "r²SCAN in our DFT code: both charges' relaxations, the points of both curves, and the searches for lower electronic states (130 atoms): 1,013 s on 32 vCPUs (Intel Xeon 6975P-C).", "r²SCAN relaxation of the perfect supercell, and band edges in the primitive cell, in our DFT code (130 atoms): 18 s on 32 vCPUs (Intel Xeon)."]}